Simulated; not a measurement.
{"material": "HfO2 with Sr on 6.25% of the cation sites and compensating vacancies on 3.12% of the O sites, as a (001) film at -2% biaxial strain", "series": ["HfO2 with n Sr on cation sites and n anion vacancies, in a cell of 32 formula units, as a (001) film at -2% strain: the number n changes", "Fluorite oxides with 2 Sr on cation sites and 2 anion vacancies, in a cell of 32 formula units, as a (001) film at -2% strain: the host changes", "HfO2 with 2 Sr on cation sites and 2 anion vacancies, in a cell of 32 formula units, as a (001) film: the strain changes", "HfO2 with 2 X on cation sites and 2 anion vacancies, in a cell of 32 formula units, as a (001) film at -2% strain: the element X changes"], "method": "Plane-wave PAW DFT in our DFT code, with static nuclei, in a neutral periodic cell of 32 formula units, Hf30Sr2O62. Structures were searched with the learned potential PET-MAD, which also proposed the steps, and relaxed on r²SCAN+rVV10's forces at the k-point (¼, ¼, ¼). Values in r²SCAN, PBEsol and LDA are each relaxed again in that functional, on its own lattice, and HSE06's are single points on the r²SCAN+rVV10 structures. Energies, gaps and charges are taken on four k-points that include Γ, after a search for lower electronic states, which also tries spin in the main method, and in the others if the gap is narrow. A gap is between the last filled and the first empty level there, a defect's included. The smooth cutoff is centred at 570 eV, or 510 eV in HSE06. The film is a bulk cell with no surfaces, whose plane is held at this strain from the same composition's stress-free polar phase (positive is tensile). It can stretch and shear out of that plane. The polar phase's long axis is a, its polar and spacer layers alternate along b, and its polar axis is c. Space groups are those of the pure oxides. The starting state was tested for a plateau by relaxing its atoms further, towards 0.001 eV/Å, and then its cell if they moved, and any fall of over 0.5 meV per formula unit was kept. The reversed states and any minimum on a route weren't tested so. The cations are in one fixed quasi-random arrangement. Coordinations are Hoppe's effective ones, with their weighted bond lengths. The dopants' and vacancies' sites aren't searched again in the reversed state, so it can differ in energy. Uniform reversal is a climbing elastic band on which the rows of anions along c are held in step, as is the ions' net shift along a and b. The atoms are otherwise free. A barrier is its top over the starting state. That top wasn't tested for a second unstable direction, so a lower way may lie beside it. The polarisation is half the charge that a reversal moves along c, by Berry phases. Those phases, and the images' and the reversed state's energies, are at (¼, ¼, ¼). The steepest slope is the field along c at which the band's own path would run downhill throughout. Nothing is relaxed in a field, so it only estimates the intrinsic coercive field. Real films switch by nuclei and moving walls, at lower fields. The free path holds no atoms, and its barrier depends on the cell's size. It was searched with PET-MAD, on which its way between the saddles rests. The other methods have only the saddle that is highest in the main one.", "known_errors": ["The checks against measurements give mean differences, for r²SCAN+rVV10 unless another method is named. Our marks were set beforehand. A value's is in brackets, and changes between compositions or stresses have to be within 50% of their size, with 80% going the right way.", "The polarisation by the tetragonal route, against spontaneous ones inferred from Y-doped HfO2 films: 12% off on 3 values (mark 20%). This met our marks.", "That polarisation, against √3 times the remanent one of (111) HfO2 films with Ce, Y or Zr: 2.1 times as large on 5 values (mark 20%); the changes are 46% off; 2 of 2 go the right way. This missed our marks. A remanent value counts only the part of a film that is polar and switches.", "The steepest slope of a uniform reversal's energy against its polarisation, on the route where it's least, against the coercive fields along c of (111) HfO2 films with Ce, Y or Zr: 7.7 times as large on 5 values (mark 50%). This missed our marks. Films switch by nuclei and moving walls.", "Barriers have no measured values. Other dopants weren't checked, nor the effects of vacancies or strain.", "VASP's r²SCAN+rVV10 differs by 4% on 22 barriers (of 74 meV per formula unit on average).", "In undoped crystals, on 24 barriers (of 106 meV per formula unit on average), the differences from the RPA are 5% for r²SCAN+rVV10, 7% for r²SCAN, 5% for PBEsol, 9% for LDA and 12% for HSE06.", "The free path is searched twice, the second time harder, and the lower sound one is kept. ", "Our DFT code warns that the Berry phases' mesh is coarse, but 2×2×4 k-points changed 15 polarisations by 0.3% at most.", "Another quasi-random arrangement of the dopants changed 48 uniform barriers by 11% on average, and 37 meV per formula unit at most."], "doubts": ["Some of these results are doubtful; see the notes after them."], "starting_state": {"r²SCAN+rVV10": {"a_b_c_A": [5.153, 4.921, 5.163], "volume_per_cation_site_A3": 32.73, "by_element": {"Sr": {"coordination": 6.0, "bond_A": 2.43, "bader_charge_e": 1.59}, "Hf": {"coordination": 6.6, "bond_A": 2.11, "bader_charge_e": 2.71}, "O": {"coordination": 3.3, "bond_A": 2.112, "bader_charge_e": -1.36}}, "mean_anion_shifts_from_fluorite_A": {"tetragonal_along_a": 0.334, "polar_along_c": 0.295, "antipolar_along_c": 0.302}, "mean_stress_in_the_plane_GPa": -9.1}, "gap_eV": {"r²SCAN+rVV10": 4.16, "HSE06": 5.27}}, "uniform_reversal": {"by the tetragonal structure": {"motion": "The threefold oxygens go back through their fluorite sites, and the same layers end polar.", "barrier_meV_per_formula_unit": {"r²SCAN+rVV10": 80.8, "r²SCAN": 78.5, "PBEsol": 70.0, "HSE06": 70.9}, "polarisation_uC_per_cm2": {"r²SCAN+rVV10": 45.6, "r²SCAN": 45.1, "PBEsol": 45.9}, "steepest_slope_as_a_field_there_and_back_MV_per_cm": {"r²SCAN+rVV10": [18.3, 8.9], "r²SCAN": [18.7, 8.3], "PBEsol": [20.2, 9.6]}, "reversed_state's_energy_meV_per_formula_unit": {"r²SCAN+rVV10": 80.2, "r²SCAN": 76.4, "PBEsol": 69.0}, "r²SCAN+rVV10": {"tetragonal_minimum": "a distorted one, in which only 44% of the Hf and Zr that could have eight bonds keep them", "anions'_mean_travel_against_the_cations_A": 0.474, "effective_charge_of_an_anion_over_that_travel_e": -2.03, "images": {"charge_switched_uC_per_cm2": [0.0, 4.2, 8.8, 13.6, 16.7, 23.4, 23.7, 25.2, 27.1, 35.8, 43.9, 49.8, 54.2, 60.2, 67.9, 76.6, 85.6, 91.3], "energy_meV_per_formula_unit": [0.0, 6.2, 19.2, 35.7, 44.3, 46.7, 46.8, 47.3, 47.2, 40.3, 26.5, 21.9, 30.3, 48.7, 64.7, 74.7, 80.8, 80.2], "largest_force_left_eV_per_A": 0.05}}, "top": {"r²SCAN+rVV10": {"a_b_c_A": [5.153, 4.921, 5.173], "angles_deg": [91.7, 89.9, 90.0], "volume_per_cation_site_A3": 32.78, "by_element": {"Sr": {"coordination": 6.6, "bond_A": 2.387, "bader_charge_e": 1.58}, "Hf": {"coordination": 6.5, "bond_A": 2.111, "bader_charge_e": 2.72}, "O": {"coordination": 3.3, "bond_A": 2.118, "bader_charge_e": -1.37}}, "mean_anion_shifts_from_fluorite_A": {"tetragonal_along_a": 0.272, "polar_along_c": -0.148, "antipolar_along_c": -0.134}, "mean_stress_in_the_plane_GPa": -10.5}, "gap_eV": {"r²SCAN+rVV10": 4.16, "HSE06": 5.3}}}, "with the layers changing roles": {"motion": "The spacer layers turn polar as the polar ones turn into spacers. Halfway is the Pbcn structure, or the tetragonal one where the antipolar shift vanishes.", "barrier_meV_per_formula_unit": {"r²SCAN+rVV10": 86.5, "r²SCAN": 84.0, "PBEsol": 78.0, "LDA": 76.5, "HSE06": 77.2}, "polarisation_uC_per_cm2": {"r²SCAN+rVV10": 52.0, "r²SCAN": 50.2, "PBEsol": 52.1, "LDA": 53.8}, "steepest_slope_as_a_field_there_and_back_MV_per_cm": {"r²SCAN+rVV10": [10.5, 4.1], "r²SCAN": [10.4, 3.8], "PBEsol": [9.6, 3.2], "LDA": [9.9, 2.4]}, "reversed_state's_energy_meV_per_formula_unit": {"r²SCAN+rVV10": 70.1, "r²SCAN": 67.4, "PBEsol": 65.6, "LDA": 68.9}, "antipolar_shift_near_halfway_A": {"r²SCAN+rVV10": 0.07, "r²SCAN": 0.08, "PBEsol": 0.07, "LDA": 0.06}, "r²SCAN+rVV10": {"anions'_mean_travel_against_the_cations_A": 0.539, "effective_charge_of_an_anion_over_that_travel_e": -2.03, "images": {"charge_switched_uC_per_cm2": [0.0, 4.3, 8.7, 14.3, 21.0, 28.8, 37.8, 47.7, 59.0, 69.0, 75.9, 92.2, 104.0], "energy_meV_per_formula_unit": [0.0, 4.2, 13.6, 24.5, 38.6, 51.7, 60.4, 67.1, 76.1, 84.7, 86.5, 78.1, 70.1], "largest_force_left_eV_per_A": 0.05}}, "top": {"r²SCAN+rVV10": {"a_b_c_A": [5.153, 4.921, 5.168], "angles_deg": [90.6, 90.6, 90.0], "volume_per_cation_site_A3": 32.76, "by_element": {"Sr": {"coordination": 6.7, "bond_A": 2.416, "bader_charge_e": 1.58}, "Hf": {"coordination": 6.5, "bond_A": 2.11, "bader_charge_e": 2.72}, "O": {"coordination": 3.3, "bond_A": 2.116, "bader_charge_e": -1.37}}, "mean_anion_shifts_from_fluorite_A": {"tetragonal_along_a": 0.27, "polar_along_c": -0.094, "antipolar_along_c": 0.149}, "mean_stress_in_the_plane_GPa": -10.5}, "gap_eV": {"r²SCAN+rVV10": 4.43, "HSE06": 5.56}}}, "across the cation planes": {"motion": "The threefold oxygens go on through a plane of cations, by the Pbcm structure. That moves charge the opposite way to the other two routes.", "barrier_meV_per_formula_unit": {"r²SCAN+rVV10": 126.6, "r²SCAN": 136.7, "HSE06": 141.8}, "polarisation_uC_per_cm2": {"r²SCAN+rVV10": 61.7, "r²SCAN": 62.7, "PBEsol": 62.2, "LDA": 62.5}, "steepest_slope_as_a_field_there_and_back_MV_per_cm": {"r²SCAN+rVV10": [20.3, 20.2]}, "reversed_state's_energy_meV_per_formula_unit": {"r²SCAN+rVV10": 0.0, "r²SCAN": 0.0, "PBEsol": -0.1, "LDA": -0.1}, "no_field": "In r²SCAN, PBEsol and LDA the band takes another way, or is too irregular for one.", "r²SCAN+rVV10": {"anions'_mean_travel_against_the_cations_A": 0.66, "effective_charge_of_an_anion_over_that_travel_e": -1.97, "images": {"charge_switched_uC_per_cm2": [0.0, 6.7, 14.1, 22.3, 31.3, 40.7, 50.1, 56.5, 58.8, 64.6, 73.3, 82.9, 92.3, 101.2, 109.4, 117.0, 123.3], "energy_meV_per_formula_unit": [0.0, 8.4, 34.8, 68.7, 99.2, 119.6, 126.5, 124.8, 115.3, 122.9, 126.8, 119.7, 98.9, 68.2, 34.3, 8.0, 0.0], "largest_force_left_eV_per_A": 0.07}}, "top": {"r²SCAN+rVV10": {"a_b_c_A": [5.153, 4.921, 5.142], "angles_deg": [89.9, 89.8, 90.0], "volume_per_cation_site_A3": 32.6, "by_element": {"Sr": {"coordination": 6.0, "bond_A": 2.454, "bader_charge_e": 1.58}, "Hf": {"coordination": 6.3, "bond_A": 2.111, "bader_charge_e": 2.71}, "O": {"coordination": 3.1, "bond_A": 2.109, "bader_charge_e": -1.36}}, "mean_anion_shifts_from_fluorite_A": {"tetragonal_along_a": 0.377, "polar_along_c": 0.68, "antipolar_along_c": 0.671}, "mean_stress_in_the_plane_GPa": -4.4}, "gap_eV": {"r²SCAN+rVV10": 3.8, "HSE06": 4.91}}}}, "easiest_uniform_route": {"r²SCAN+rVV10": "by the tetragonal structure", "r²SCAN": "by the tetragonal structure", "HSE06": "by the tetragonal structure"}, "lowest_free_path_found": {"search": "PET-MAD relaxed 14 paths, towards 3 reversed states. The one that was kept, by its r²SCAN+rVV10 top, began as the route across the cation planes, taken by single rows of oxygen. It has 7 high summits in PET-MAD, of which r²SCAN+rVV10 refined 2.", "barrier_meV_per_formula_unit": {"r²SCAN+rVV10": 13.0, "r²SCAN": 14.1, "PBEsol": 13.5, "LDA": 14.2, "HSE06": 15.3}, "PET-MAD": {"deepest_well_on_the_way_under_both_polar_states_meV_per_formula_unit": 34}, "r²SCAN+rVV10": {"barrier_eV_per_cell": 0.42, "barrier_over_the_lowest_uniform_one": 0.16, "rows_of_oxygen_at_the_top": {"under a fifth of the way": 0, "on their way": 1, "over four fifths of the way": 7}}, "top": {"r²SCAN+rVV10": {"a_b_c_A": [5.153, 4.921, 5.162], "angles_deg": [89.0, 89.8, 90.0], "volume_per_cation_site_A3": 32.72, "by_element": {"Sr": {"coordination": 6.0, "bond_A": 2.442, "bader_charge_e": 1.59}, "Hf": {"coordination": 6.5, "bond_A": 2.109, "bader_charge_e": 2.71}, "O": {"coordination": 3.3, "bond_A": 2.109, "bader_charge_e": -1.36}}, "mean_anion_shifts_from_fluorite_A": {"tetragonal_along_a": 0.298, "polar_along_c": 0.901, "antipolar_along_c": 0.892}, "mean_stress_in_the_plane_GPa": -8.5}, "gap_eV": {"r²SCAN+rVV10": 4.14, "HSE06": 5.26}}}, "changes": {"from": "HfO2 with Sr on 6.25% of the cation sites and compensating vacancies on 3.12% of the O sites, as a (001) film at 0% biaxial strain", "the barrier to uniform reversal by the tetragonal structure, in meV per formula unit": {"r²SCAN+rVV10": 6.6, "r²SCAN": 6.6, "PBEsol": 3.7, "HSE06": 4.4, "methods_agree_on_the_sign": "yes among these, but there is no value in LDA"}, "the barrier to uniform reversal with the layers changing roles, in meV per formula unit": {"r²SCAN+rVV10": 10.6, "r²SCAN": 13.1, "PBEsol": 8.2, "LDA": 3.5, "HSE06": 9.7, "methods_agree_on_the_sign": "yes"}, "the barrier to uniform reversal across the cation planes, in meV per formula unit": {"r²SCAN+rVV10": -18.9, "r²SCAN": -17.9, "HSE06": -25.2, "methods_agree_on_the_sign": "yes among these, but there is no value in PBEsol and LDA"}, "the barrier on the lowest free path found, in meV per formula unit": {"r²SCAN+rVV10": -16.6, "r²SCAN": -14.8, "PBEsol": -13.3, "LDA": -14.8, "HSE06": -14.7, "methods_agree_on_the_sign": "yes"}, "the polarisation that reverses by the tetragonal structure, in μC/cm²": {"r²SCAN+rVV10": 4.6, "r²SCAN": 5.7, "PBEsol": 4.5, "methods_agree_on_the_sign": "yes among these, but there is no value in LDA"}, "the polarisation that reverses across the cation planes, in μC/cm²": {"r²SCAN+rVV10": -1.5, "r²SCAN": -1.7, "PBEsol": -1.1, "LDA": -0.5, "methods_agree_on_the_sign": "yes"}}, "r²SCAN+rVV10_structure_at_the_top_by_the_tetragonal_structure": {"cell_A": [[10.305, 0.0, 0.0], [0.0, 9.842, 0.0], [0.012, -0.31, 10.341]], "fractional_positions": {"Sr": "0.9882 0.9934 0.0231; 0.2569 0.4930 0.2723", "Hf": "0.9963 0.0048 0.5329; 0.0135 0.2396 0.2784; 0.0103 0.2501 0.7790; 0.9873 0.5150 0.0341; 0.9945 0.4906 0.5141; 0.0128 0.7457 0.2899; 0.0265 0.7256 0.7713; 0.2444 0.9977 0.2758; 0.2586 0.0018 0.7733; 0.2266 0.2350 0.0149; 0.2391 0.2497 0.5343; 0.2703 0.5111 0.7918; 0.2367 0.7470 0.0366; 0.2399 0.7390 0.5326; 0.4823 0.0172 0.0279; 0.4805 0.0074 0.5219; 0.5087 0.2428 0.2860; 0.5030 0.2571 0.7789; 0.5092 0.5237 0.0208; 0.4921 0.5153 0.5318; 0.5124 0.7424 0.2810; 0.5247 0.7548 0.7776; 0.7608 0.0168 0.2847; 0.7457 0.0248 0.7653; 0.7299 0.2447 0.0318; 0.7347 0.2489 0.5273; 0.7594 0.5082 0.2778; 0.7686 0.5129 0.7735; 0.7371 0.7530 0.0375; 0.7475 0.7539 0.5261", "O": "0.1383 0.1259 0.1551; 0.1059 0.1073 0.3980; 0.1409 0.1143 0.6475; 0.1157 0.1195 0.8893; 0.0929 0.3651 0.1203; 0.1413 0.3558 0.4028; 0.0778 0.3558 0.6304; 0.1676 0.3585 0.8694; 0.1245 0.6251 0.1449; 0.1073 0.6235 0.4141; 0.1491 0.6084 0.6599; 0.1231 0.6099 0.9056; 0.1077 0.8664 0.1662; 0.1632 0.8642 0.3993; 0.0895 0.8604 0.6405; 0.1554 0.8584 0.8824; 0.3794 0.1776 0.1441; 0.3535 0.1390 0.4025; 0.3891 0.1395 0.6530; 0.3570 0.1391 0.8957; 0.4214 0.3870 0.3929; 0.3384 0.3947 0.6400; 0.4066 0.3940 0.9034; 0.3899 0.6359 0.1433; 0.3761 0.6562 0.4132; 0.3963 0.6437 0.6620; 0.3746 0.6519 0.9046; 0.3246 0.9213 0.0989; 0.4174 0.9092 0.3453; 0.3336 0.9000 0.6097; 0.4260 0.9089 0.8544; 0.6270 0.1094 0.1521; 0.6098 0.1118 0.4038; 0.6304 0.1253 0.6479; 0.6015 0.1256 0.8989; 0.5651 0.3643 0.1283; 0.6742 0.3479 0.3643; 0.5846 0.3678 0.6291; 0.6645 0.3687 0.8738; 0.6408 0.6191 0.1543; 0.6149 0.6079 0.4014; 0.6500 0.6262 0.6501; 0.6251 0.6233 0.8977; 0.5655 0.8485 0.1040; 0.6638 0.8549 0.3702; 0.5884 0.8692 0.6226; 0.6941 0.8679 0.8731; 0.8678 0.1605 0.1611; 0.8654 0.1454 0.4072; 0.8858 0.1428 0.6490; 0.8516 0.1442 0.8920; 0.8209 0.4138 0.0989; 0.9175 0.4061 0.3470; 0.8295 0.4034 0.6089; 0.9226 0.4165 0.8600; 0.8854 0.6472 0.1582; 0.8592 0.6375 0.4047; 0.9002 0.6350 0.6482; 0.8772 0.6721 0.9037; 0.8214 0.8968 0.1383; 0.9070 0.8945 0.3865; 0.8437 0.8942 0.6416"}}, "notes_on_the_results": {"doubts": ["In LDA, the reversed state of the route by the tetragonal structure relaxed to a structure nearer to the tetragonal phase. It ended 0.38 Å rms from the pure tetragonal phase, with 3 atoms over 0.7 Å from its sites, and 23% of the way to the antipolar phase.", "In PBEsol the band across the cation planes settled on another way than in r²SCAN+rVV10, so its top (124.8 meV per formula unit) isn't counted as this route's barrier.", "In LDA the band across the cation planes settled on another way than in r²SCAN+rVV10, so its top (121.9 meV per formula unit) isn't counted as this route's barrier.", "In PET-MAD the free path passes through a structure 34 meV per formula unit below both polar states. The barrier that is given counts from the start, and the climb out of that structure is larger."]}, "run_times": ["tighter r²SCAN+rVV10 relaxations of the phases in our DFT code, 5 runs (94 atoms): 71 to 132 s each on 8 vCPUs (AMD EPYC 9755, Intel Xeon).", "one route's r²SCAN+rVV10 relaxations and elastic bands in our DFT code, with starts and steps from PET-MAD, 4 runs (94 atoms): 787 to 5,349 s each on 8 vCPUs (AMD EPYC 9755).", "a search for paths with PET-MAD, and its r²SCAN+rVV10 saddles in our DFT code, 2 runs (94 atoms): 998 to 1,014 s each on 16 vCPUs (AMD EPYC 9755, Intel Xeon 6975P-C).", "r²SCAN+rVV10 single points in our DFT code, with a search for lower electronic states and Bader charges (94 atoms): 2,554 s on 8 vCPUs (AMD EPYC 9755).", "the phases, bands and saddle relaxed again in r²SCAN, in our DFT code, with steps from PET-MAD (94 atoms): 3,935 s on 8 vCPUs (AMD EPYC 9755).", "tighter r²SCAN relaxations of the phases in our DFT code (94 atoms): 357 s on 8 vCPUs (AMD EPYC 9755).", "r²SCAN single points in our DFT code, with a search for lower electronic states (94 atoms): 1,184 s on 8 vCPUs (AMD EPYC 9755).", "the phases, bands and saddle relaxed again in PBEsol, in our DFT code, with steps from PET-MAD (94 atoms): 4,000 s on 8 vCPUs (AMD EPYC 9755).", "tighter PBEsol relaxations of the phases in our DFT code (94 atoms): 176 s on 8 vCPUs (AMD EPYC 9755).", "PBEsol single points in our DFT code, with a search for lower electronic states (94 atoms): 238 s on 8 vCPUs (AMD EPYC 9755).", "the phases, bands and saddle relaxed again in LDA, in our DFT code, with steps from PET-MAD (94 atoms): 3,584 s on 8 vCPUs (AMD EPYC 9755).", "tighter LDA relaxations of the phases in our DFT code (94 atoms): 314 s on 8 vCPUs (AMD EPYC 9755).", "LDA single points in our DFT code, with a search for lower electronic states (94 atoms): 231 s on 8 vCPUs (AMD EPYC 9755).", "HSE06 single points in our DFT code, with a search for lower electronic states, 2 runs (94 atoms): 17 to 84 s each on one H100.", "r²SCAN+rVV10 single points in our DFT code, with a search for lower electronic states and Berry phases (94 atoms): 3,804 s on 8 vCPUs (AMD EPYC 9755).", "r²SCAN single points in our DFT code, with a search for lower electronic states and Berry phases (94 atoms): 3,785 s on 8 vCPUs (AMD EPYC 9755).", "PBEsol single points in our DFT code, with a search for lower electronic states and Berry phases (94 atoms): 1,084 s on 8 vCPUs (AMD EPYC 9755).", "LDA single points in our DFT code, with a search for lower electronic states and Berry phases (94 atoms): 556 s on 8 vCPUs (AMD EPYC 9755)."]}